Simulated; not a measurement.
{"material": "amorphous SiO₂/largely crystalline HfO₂ with an oxide layer of 75% V and 25% Dy", "family": "dipole layers between amorphous silica and largely crystalline hafnia", "design": {"dopant": "V", "codopant": "Dy", "share": 25}, "added_cations_1e14_per_cm2": {"Dy": 1.81, "V": 5.44}, "method": "Learned potentials made this structure. NEP89 quenched the two films, and PET-MAD relaxed them, and then, with every mass set to 25 u, melted the middle of the stack at 5000 K, held it at 3200 K for 4.5 ps, cooled it to 1400 K in 9 ps and then to 100 K, and relaxed it. r²SCAN in our DFT code at 500 eV (PAW, Γ point, dipole correction) then relaxed it for up to 12 steps, towards 0.12 eV/Å. Atoms tagged 0 stayed where the potentials put them, and those tagged 2 moved as one body. The undoped stacks' and crystalline oxides' values were calculated beforehand in our DFT code, with the same PAW files. A threshold shift is the vacuum step of a blank, which is the same stack with a layer of HfO₂, less this stack's. The learned potential is poor for open 4f shells, so it melted Y in place of Dy, and only the DFT relaxation tells the two apart. There Dy is trivalent, with its 4f electrons held in the core, so their levels are left out of the gap.", "check_against_measurements": "This method missed its check: for six elements, differences between mean shifts were 0.32 V off, where 0.25 was allowed and predicting no change gives 0.44. That supports a large change's direction, and not its size. The other quantities are unchecked. Measured with Dy alone, in other stacks: about −0.25 V from a 1 nm cap, of which an unknown share reached the interface (Van Elshocht et al., Journal of Vacuum Science and Technology B 27, 209, 2009). No measured shift was compared for V.", "limits": "There is no silicon channel, gate metal or fixed charge, and the layer was put at the interface by hand. The potentials have no explicit long-range electrostatics. PET-MAD's energies favour large dipoles more than r²SCAN's do, so it probably exaggerates differences between layers. The slab's free faces can set its gap. The melt's height is fixed by an assumed volume for each oxide, which the added thickness mostly repeats.", "note": "This is one small glass. Its step scatters from glass to glass by 0.6 to 1.2 V, depending on the layer, so only the mean of many is a prediction. A state's shares are as our DFT code divides it among the atoms, and another division would give other shares.", "caution": "Some of these results are doubtful; see the notes after them.", "zero_of_the_shifts": "The blank only adds HfO₂ to HfO₂, which should shift nothing, yet its vacuum step lies 0.26 ± 0.05 V from that of the stack with no layer, for an unknown cause. So the zero of these shifts is unsure by about that much, and those from the blank were mostly more negative than the measured ones. This layer's mean shift is negative from the blank and positive from the stack with no layer, so the calculation doesn't show which way it moves a threshold.", "threshold_shift_of_all_cells_V": {"mean": -0.246, "standard_error": 0.07, "cells": 124, "mean_from_the_stack_with_no_layer": 0.017}, "r2SCAN": {"vacuum_step_hafnia_less_silica_eV": -1.718, "slab_gap_eV": 2.329, "highest_filled_state_shares": {"O": 0.95, "Si": 0.03, "Hf": 0.0, "Dy": 0.01, "V": 0.0}, "lowest_empty_state_shares": {"O": 0.25, "Si": 0.01, "Hf": 0.0, "Dy": 0.0, "V": 0.74}, "threshold_shift_V": -0.209, "largest_force_left_eV_per_angstrom": 0.092, "dopants": {"Dy": {"effective_coordination_number": 4.88, "oxygen_bond_angstrom": 2.209, "share_of_its_oxygens_on_Si": 0.4, "share_of_its_oxygens_on_Hf": 0.4}, "V": {"effective_coordination_number": 3.74, "oxygen_bond_angstrom": 1.703, "share_of_its_oxygens_on_Si": 0.24, "share_of_its_oxygens_on_Hf": 0.38}}, "Si_O_Si_bridges": 44, "oxygens_on_one_Si": 8, "O_O_bonds": 0}, "structure_from_the_learned_potentials": {"cell_angstrom": [10.5, 10.5, 30.0], "elements": "O O O O Si O O Si Si Si O O Si O O O O Si Si O O O O O Si Si O Si O O O O O Si Si Si O Si Si Si Si O O O O O O Si O O O O O O O O O O Si Si Si O O Si O O Si O O O Si O O O O O Hf O O Hf O O O O Hf O O O O O O O Hf O Hf O Hf O O Hf O O Hf Hf Hf Hf O Hf Hf O O Hf O O Hf O O O O O O Hf Hf O Hf O O O O O Hf Hf Hf O O Hf O Hf O O Hf O O O Dy O V O O O O O O V O Dy V V V O O O O V O O O O O O", "tags": "10110100000110001001000101100101011111111000110110010101111011101001000121111222212212211111221112221112111221121212212121112112121222221221122211111111111111111111111111", "positions_angstrom": [[1.956, 6.054, 14.238], [8.428, 9.501, 7.53], [1.17, 2.772, 9.749], [4.474, 5.514, 15.042], [6.46, 1.243, 6.054], [7.084, 6.989, 12.214], [7.334, 5.438, 5.771], [0.918, 10.482, 6.568], [5.293, 10.36, 8.298], [8.407, 6.592, 6.229], [3.147, 2.494, 6.137], [7.721, 5.034, 13.94], [6.456, 8.15, 11.261], [2.041, 4.934, 6.107], [6.105, 4.55, 8.02], [6.341, 0.931, 7.646], [5.28, 0.115, 9.868], [0.314, 2.493, 8.381], [7.405, 8.448, 8.226], [1.963, 10.086, 10.32], [0.814, 1.424, 7.29], [8.409, 8.034, 5.399], [5.873, 8.886, 7.837], [4.738, 5.199, 10.206], [0.693, 5.272, 6.975], [5.227, 0.039, 12.734], [5.486, 1.485, 12.026], [3.574, 0.929, 6.182], [9.287, 2.164, 8.774], [5.361, 2.739, 9.73], [3.861, 0.274, 7.658], [3.811, 9.916, 12.308], [2.281, 0.068, 5.67], [0.683, 9.492, 9.472], [3.277, 5.275, 13.897], [1.889, 2.662, 13.361], [7.029, 7.369, 14.905], [1.037, 6.459, 9.793], [9.104, 1.397, 10.178], [7.826, 6.682, 13.632], [2.264, 10.266, 11.951], [7.872, 6.982, 7.721], [10.147, 10.115, 5.619], [5.003, 0.852, 5.384], [6.355, 9.473, 12.226], [0.351, 7.945, 9.921], [0.218, 3.897, 7.64], [5.958, 1.467, 10.496], [1.317, 9.285, 12.738], [9.927, 5.966, 6.204], [1.153, 6.205, 8.202], [4.949, 7.667, 10.859], [7.592, 0.254, 5.393], [2.507, 6.589, 10.475], [3.555, 4.084, 8.148], [7.547, 1.209, 10.452], [3.967, 5.833, 12.55], [5.621, 5.044, 17.636], [0.381, 3.592, 10.954], [6.264, 4.364, 6.389], [4.01, 6.362, 11.035], [9.95, 10.496, 9.984], [0.233, 5.17, 10.474], [4.898, 4.13, 9.061], [9.631, 2.549, 11.244], [6.743, 2.852, 5.939], [3.355, 4.049, 6.522], [1.089, 3.69, 12.398], [0.94, 9.397, 7.772], [4.732, 4.597, 5.833], [8.635, 9.6, 5.921], [7.341, 8.405, 9.888], [4.562, 9.575, 22.801], [8.556, 7.839, 17.222], [0.621, 7.825, 20.636], [5.899, 7.652, 20.372], [9.728, 4.344, 19.283], [7.331, 0.828, 24.56], [2.033, 9.573, 22.595], [0.791, 2.575, 24.183], [7.33, 7.831, 24.572], [8.401, 5.974, 19.058], [7.33, 4.324, 24.567], [4.887, 4.329, 24.609], [4.502, 0.83, 19.341], [4.887, 7.823, 24.612], [4.566, 2.577, 22.796], [8.43, 7.827, 20.914], [8.436, 0.894, 20.904], [8.452, 4.272, 20.967], [0.633, 4.336, 20.736], [2.838, 7.835, 17.474], [6.036, 2.576, 24.189], [9.809, 9.574, 22.804], [4.357, 4.152, 19.171], [5.932, 0.821, 20.834], [7.067, 2.566, 20.478], [4.889, 0.828, 24.612], [7.282, 6.084, 22.612], [6.034, 9.575, 24.193], [6.248, 3.328, 15.618], [3.158, 7.902, 20.853], [9.612, 0.891, 19.078], [0.785, 6.076, 24.185], [1.733, 2.572, 20.516], [1.756, 9.546, 20.508], [0.596, 0.795, 20.472], [3.448, 7.825, 23.08], [6.03, 6.076, 24.193], [3.496, 6.016, 19.157], [0.501, 9.375, 18.646], [8.695, 7.827, 23.094], [3.075, 9.766, 19.008], [7.28, 9.577, 22.608], [7.097, 6.08, 20.562], [4.565, 6.077, 22.793], [10.143, 4.329, 24.614], [8.481, 2.602, 18.989], [2.084, 7.829, 24.559], [3.077, 2.445, 19.007], [9.811, 6.079, 22.8], [1.846, 6.111, 20.419], [7.026, 9.57, 20.465], [3.148, 0.85, 20.989], [3.451, 4.327, 23.077], [6.834, 9.866, 16.395], [3.155, 4.211, 20.908], [2.037, 2.578, 22.595], [8.508, 9.657, 19.084], [2.084, 4.322, 24.552], [4.307, 8.004, 18.95], [3.452, 0.826, 23.078], [8.698, 4.328, 23.092], [10.144, 0.827, 24.612], [9.813, 2.579, 22.8], [0.789, 9.573, 24.184], [0.419, 6.046, 18.874], [8.701, 0.827, 23.089], [2.084, 0.823, 24.548], [5.604, 9.677, 18.983], [9.592, 7.735, 19.153], [2.034, 6.082, 22.599], [10.142, 7.824, 24.616], [7.286, 2.581, 22.606], [0.71, 7.799, 14.084], [3.596, 3.708, 16.907], [1.605, 8.979, 17.214], [4.38, 9.054, 15.759], [9.897, 10.363, 14.516], [8.695, 4.334, 16.436], [2.148, 1.342, 12.477], [9.34, 7.081, 13.566], [9.991, 1.14, 16.912], [7.905, 3.794, 15.151], [5.89, 4.478, 20.486], [2.139, 1.991, 17.004], [4.992, 4.396, 16.252], [5.184, 10.402, 15.944], [10.022, 1.284, 15.21], [8.706, 2.324, 14.595], [5.313, 0.5, 14.293], [3.124, 3.602, 13.876], [0.545, 2.715, 18.713], [7.076, 8.103, 16.519], [0.548, 8.18, 16.234], [1.108, 2.216, 14.786], [4.344, 0.951, 17.098], [1.943, 10.436, 16.414], [5.641, 2.509, 18.998], [5.866, 7.541, 17.537]]}, "structure_after_r2SCAN": {"cell_angstrom": [10.5, 10.5, 30.0], "elements": "O O O O Si O O Si Si Si O O Si O O O O Si Si O O O O O Si Si O Si O O O O O Si Si Si O Si Si Si Si O O O O O O Si O O O O O O O O O O Si Si Si O O Si O O Si O O O Si O O O O O Hf O O Hf O O O O Hf O O O O O O O Hf O Hf O Hf O O Hf O O Hf Hf Hf Hf O Hf Hf O O Hf O O Hf O O O O O O Hf Hf O Hf O O O O O Hf Hf Hf O O Hf O Hf O O Hf O O O Dy O V O O O O O O V O Dy V V V O O O O V O O O O O O", "tags": "10110100000110001001000101100101011111111000110110010101111011101001000121111222212212211111221112221112111221121212212121112112121222221221122211111111111111111111111111", "positions_angstrom": [[1.929, 5.931, 14.198], [8.428, 9.501, 7.53], [1.169, 2.765, 9.747], [4.45, 5.369, 15.025], [6.46, 1.243, 6.054], [7.071, 6.838, 12.07], [7.334, 5.438, 5.771], [0.918, 10.482, 6.568], [5.293, 10.36, 8.298], [8.407, 6.592, 6.229], [3.147, 2.494, 6.137], [7.746, 4.764, 13.653], [6.456, 8.077, 11.217], [2.041, 4.934, 6.107], [6.105, 4.55, 8.02], [6.341, 0.931, 7.646], [5.278, 0.114, 9.866], [0.314, 2.493, 8.381], [7.405, 8.448, 8.226], [1.988, 10.042, 10.266], [0.814, 1.424, 7.29], [8.409, 8.034, 5.399], [5.873, 8.886, 7.837], [4.729, 5.196, 10.201], [0.693, 5.272, 6.975], [5.282, -0.037, 12.672], [5.542, 1.434, 12.027], [3.574, 0.929, 6.182], [9.287, 2.164, 8.774], [5.351, 2.741, 9.746], [3.861, 0.274, 7.658], [3.859, 9.881, 12.239], [2.281, 0.068, 5.67], [0.681, 9.472, 9.454], [3.263, 5.175, 13.86], [1.886, 2.565, 13.295], [7.042, 7.046, 14.736], [1.024, 6.449, 9.791], [9.106, 1.38, 10.164], [7.844, 6.423, 13.435], [2.308, 10.186, 11.886], [7.872, 6.982, 7.721], [10.147, 10.115, 5.619], [5.003, 0.852, 5.384], [6.404, 9.378, 12.209], [0.332, 7.931, 9.914], [0.218, 3.897, 7.64], [5.968, 1.463, 10.482], [1.415, 9.148, 12.661], [9.927, 5.966, 6.204], [1.153, 6.205, 8.202], [4.923, 7.655, 10.844], [7.592, 0.254, 5.393], [2.485, 6.575, 10.492], [3.555, 4.084, 8.148], [7.55, 1.185, 10.422], [3.961, 5.786, 12.541], [5.684, 4.705, 17.506], [0.365, 3.579, 10.941], [6.264, 4.364, 6.389], [3.992, 6.345, 11.034], [9.962, 10.485, 9.977], [0.224, 5.16, 10.475], [4.898, 4.13, 9.061], [9.618, 2.537, 11.232], [6.743, 2.852, 5.939], [3.355, 4.049, 6.522], [1.085, 3.63, 12.379], [0.94, 9.397, 7.772], [4.732, 4.597, 5.833], [8.635, 9.6, 5.921], [7.349, 8.389, 9.873], [4.55, 9.23, 22.604], [8.544, 7.492, 17.051], [0.62, 7.482, 20.44], [5.901, 7.299, 20.16], [9.729, 4.005, 19.094], [7.319, 0.484, 24.364], [2.021, 9.229, 22.398], [0.779, 2.231, 23.986], [7.319, 7.487, 24.375], [8.412, 5.63, 18.864], [7.319, 3.98, 24.37], [4.876, 3.985, 24.412], [4.501, 0.49, 19.164], [4.875, 7.479, 24.415], [4.554, 2.233, 22.599], [8.428, 7.478, 20.717], [8.439, 0.553, 20.706], [8.453, 3.934, 20.771], [0.633, 3.992, 20.541], [2.818, 7.506, 17.286], [6.024, 2.231, 23.993], [9.797, 9.23, 22.607], [4.367, 3.811, 18.986], [5.941, 0.472, 20.642], [7.072, 2.227, 20.282], [4.877, 0.483, 24.415], [7.27, 5.74, 22.415], [6.022, 9.23, 23.996], [6.229, 3.116, 15.348], [3.155, 7.566, 20.651], [9.61, 0.54, 18.891], [0.774, 5.731, 23.989], [1.731, 2.232, 20.326], [1.752, 9.208, 20.315], [0.593, 0.465, 20.281], [3.436, 7.481, 22.884], [6.018, 5.732, 23.996], [3.502, 5.674, 18.963], [0.492, 9.066, 18.482], [8.683, 7.483, 22.897], [3.058, 9.435, 18.805], [7.269, 9.232, 22.411], [7.098, 5.734, 20.365], [4.553, 5.733, 22.596], [10.131, 3.985, 24.417], [8.488, 2.264, 18.797], [2.072, 7.484, 24.362], [3.083, 2.111, 18.832], [9.799, 5.735, 22.603], [1.848, 5.769, 20.216], [7.017, 9.216, 20.266], [3.14, 0.503, 20.8], [3.439, 3.982, 22.881], [6.858, 9.538, 16.246], [3.153, 3.874, 20.715], [2.026, 2.234, 22.398], [8.496, 9.314, 18.893], [2.072, 3.978, 24.355], [4.292, 7.661, 18.738], [3.441, 0.481, 22.881], [8.687, 3.983, 22.896], [10.132, 0.483, 24.415], [9.802, 2.235, 22.603], [0.777, 9.229, 23.988], [0.432, 5.701, 18.679], [8.689, 0.482, 22.893], [2.072, 0.479, 24.352], [5.588, 9.331, 18.795], [9.593, 7.384, 18.956], [2.023, 5.738, 22.402], [10.13, 7.479, 24.419], [7.274, 2.237, 22.409], [0.675, 7.656, 13.941], [3.641, 3.399, 16.763], [1.61, 8.696, 17.058], [4.377, 8.8, 15.536], [9.972, 10.109, 14.324], [8.668, 4.081, 16.16], [2.145, 1.258, 12.4], [9.353, 6.845, 13.375], [9.95, 0.838, 16.715], [7.895, 3.525, 14.875], [5.897, 4.135, 20.304], [2.141, 1.71, 16.836], [5.011, 4.145, 16.101], [5.208, 10.118, 15.82], [10.018, 1.034, 15.028], [8.691, 2.023, 14.372], [5.379, 0.353, 14.248], [3.125, 3.497, 13.819], [0.56, 2.375, 18.507], [7.072, 7.777, 16.339], [0.512, 7.928, 16.099], [1.094, 2.044, 14.687], [4.341, 0.642, 16.96], [1.948, 10.152, 16.253], [5.644, 2.167, 18.824], [5.841, 7.207, 17.331]]}, "notes_on_the_results": {"known_limit": "Where our DFT code holds a lanthanide's 4f shell in the core, it uses pslibrary's PAW files with an added f projector. That projector was set by agreement with VASP, so a repeat in VASP isn't wholly independent. "}, "run_times": ["melt and quench of 2 cells with the learned potential PET-MAD, 64 runs (170 atoms): 2,067 to 5,485 s each on 4 vCPUs (AMD EPYC, Intel Xeon).", "r²SCAN relaxation in our DFT code, 127 runs (170 atoms): 118 to 1,572 s each on 16 vCPUs (AMD EPYC, Intel Xeon).", "HSE06 single point in our DFT code, 4 runs (170 atoms): 917 to 1,765 s each on 16 vCPUs (AMD EPYC, Intel Xeon)."]}